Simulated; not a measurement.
{"formula": "MgTi3Ir4", "space_group": "R-3m", "property": "Bader charges", "method": {"name": "r²SCAN, with Bader's analysis of the density", "program": "our DFT code", "known_error": "In our tests on over 100 crystals, our DFT code's and VASP's mean charges of an element differed by 0.01 e in the median, and by about 0.3 e at most, in perchlorates, where our DFT code's match a calculation with all the electrons."}, "notes": ["Sites are numbered by element in the order of the structure's list, and are given only where an element's atoms differ by 0.05 e or more.", "A Bader charge is not an oxidation state: in a salt it's usually smaller, and in an alloy it also counts how the atoms share the space.", "Our own script averages the atoms' charges, and gives any maximum of the density on a bond between two like atoms of a non-metal or metalloid to those atoms.", "Electrons between the atoms, as in an electride, count as an atom's unless the density has a maximum there.", "The values leave out spin–orbit coupling.", "The remaining notes are on the crystal's structure and ground state.", "The magnetic orders were compared without spin–orbit coupling, which is strong on Ir, and can change which is lowest."], "caution": "The crystal's structure or ground state is in some doubt; see the notes after the results.", "values": {"mean_charges_e": {"Mg": 1.62, "Ti": 1.59, "Ir": -1.59}, "charges_of_unlike_sites_e": {"Ir1": -1.47, "Ir2": -1.72}, "mean_basin_volumes_Å3": {"Mg": 4.8, "Ti": 8.7, "Ir": 22.0}}, "structure": {"cell": {"a": 4.386, "c": 21.456}, "sites": [["Mg", "3a", 0, 0, 0], ["Ti", "3b", 0, 0, 0.5], ["Ti", "6c", 0, 0, 0.2528], ["Ir", "6c", 0, 0, 0.1287], ["Ir", "6c", 0, 0, 0.3783]], "relaxed_in": "r²SCAN", "starting_structure": "a calculated one from the Alexandria database"}, "ground_state": {"method": "r²SCAN", "program": "our DFT code", "energy_above_hull_meV_per_atom": 56, "magnetic_order": "ferromagnetic"}, "notes_on_the_results": {"notes": ["The remaining notes are on the crystal's structure and ground state.", "DFT often gives a metal weak moments that the real one lacks, so this one's may not be real."]}, "run_times": {"this_property": ["Our DFT code, r²SCAN single point with Bader charges (8 atoms, 864 k-points, spin-polarised): 19 s on 16 vCPUs (AMD EPYC)."]}}